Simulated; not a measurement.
{"material": "GaN with In on 33.3% of the cation sites, as a (0001) film at +1% biaxial strain", "series": ["GaN with 16 X on cation sites, in a cell of 48 formula units, as a film at +1% strain: the element X changes", "GaN with n In on cation sites, in a cell of 48 formula units, as a film at +1% strain: the number n changes", "GaN with 16 In on cation sites, in a cell of 48 formula units, as a film: the strain changes"], "method": "Plane-wave PAW DFT in our DFT code, with static nuclei, in a neutral periodic cell of 48 formula units, Ga32In16N48. Structures were searched with the learned potential PET-MAD, which also proposed the steps, and relaxed on r²SCAN+rVV10's forces at the k-point (¼, ¼, ¼). Values in r²SCAN, PBEsol and LDA are each relaxed again in that functional, on its own lattice, and HSE06's are single points on the r²SCAN+rVV10 structures. Energies, gaps and charges are taken on four k-points that include Γ, after a search for lower electronic states, which also tries spin in the main method, and in the others if the gap is narrow. A gap is between the last filled and the first empty level there, a defect's included. The smooth cutoff is centred at 570 eV, or 510 eV in HSE06. The film is a bulk cell with no surfaces, whose plane is held at this strain from the same composition's stress-free wurtzite phase (positive is tensile). Its height is free. The cations are in one fixed quasi-random arrangement. Coordinations are Hoppe's effective ones, with their weighted bond lengths. The dopants' and vacancies' sites aren't searched again in the reversed state, so it can differ in energy. Uniform reversal is a climbing elastic band on which the columns of atoms along c are held in step. The atoms are otherwise free. A barrier is its top over the starting state. That top wasn't tested for a second unstable direction, so a lower way may lie beside it. The polarisation is half the charge that a reversal moves along c, by Berry phases. Those phases, and the images' and the reversed state's energies, are at (¼, ¼, ¼). The steepest slope is the field along c at which the band's own path would run downhill throughout. Nothing is relaxed in a field, so it only estimates the intrinsic coercive field. Real films switch by nuclei and moving walls, at lower fields. The free path holds no atoms, and its barrier depends on the cell's size. It was searched with PET-MAD, on which its way between the saddles rests. The other methods have only the saddle that is highest in the main one.", "known_errors": ["The checks against measurements give mean differences, for r²SCAN+rVV10 unless another method is named. Our marks were set beforehand. A value's is in brackets, and changes between compositions or stresses have to be within 50% of their size, with 80% going the right way.", "The polarisation, against the remanent one of AlScN, AlBN, AlYN, AlGdN, GaScN and ZnMgO films: 7% off on 15 values (mark 10%); the changes are 37% off; 6 of 6 go the right way. This met our marks.", "The steepest slope of a uniform reversal's energy against its polarisation, in stress-free cells, against alloy films' coercive fields: 4.0 times as large on 9 values (mark 50%). This missed our marks. In clamped AlScN it's 6 times. Films switch by nuclei and moving walls.", "That slope's relative changes, against those of coercive fields: the changes are 39% off; 12 of 14 go the right way. This met our marks.", "Barriers have no measured values. Other dopants weren't checked, nor the effects of vacancies.", "VASP's r²SCAN+rVV10 differs by 1% on 6 barriers (of 228 meV per formula unit on average).", "In undoped crystals, on 24 barriers (of 409 meV per formula unit on average), the differences from the RPA are 3% for r²SCAN+rVV10, 4% for r²SCAN, 8% for PBEsol, 4% for LDA and 2% for HSE06.", "The free path is searched twice, the second time harder, and the lower sound one is kept. ", "Our DFT code warns that the Berry phases' mesh is coarse, but 2×2×4 k-points changed 7 polarisations by 0.2% at most.", "Another quasi-random arrangement of the dopants changed 12 uniform barriers by 4% on average, and 19 meV per formula unit at most."], "starting_state": {"r²SCAN+rVV10": {"a_A": 3.328, "c_A": 5.316, "c_over_a": 1.597, "mean_u": 0.3806, "least_and_most_buckling_of_a_column_A": [0.49, 0.73], "volume_per_cation_site_A3": 25.5, "by_element": {"Ga": {"coordination": 4.0, "bond_A": 1.97, "bader_charge_e": 1.65}, "In": {"coordination": 4.0, "bond_A": 2.14, "bader_charge_e": 1.56}, "N": {"coordination": 3.8, "bond_A": 2.009, "bader_charge_e": -1.62}}, "mean_stress_in_the_plane_GPa": 3.6}, "gap_eV": {"r²SCAN+rVV10": 1.27, "HSE06": 2.07}}, "uniform_reversal": {"by the layered hexagonal structure": {"motion": "Each buckled layer flattens, and buckles the other way.", "barrier_meV_per_formula_unit": {"r²SCAN+rVV10": 471.3, "r²SCAN": 465.8, "PBEsol": 452.6, "LDA": 475.4, "HSE06": 476.1}, "polarisation_uC_per_cm2": {"r²SCAN+rVV10": 120.0, "r²SCAN": 119.4, "PBEsol": 120.0, "LDA": 122.4}, "steepest_slope_as_a_field_there_and_back_MV_per_cm": {"r²SCAN+rVV10": [37.1, 37.7], "r²SCAN": [37.4, 38.0], "PBEsol": [35.8, 36.5], "LDA": [37.9, 38.7]}, "reversed_state's_energy_meV_per_formula_unit": {"r²SCAN+rVV10": 0.2, "r²SCAN": 0.2, "PBEsol": 0.1, "LDA": 0.1}, "r²SCAN+rVV10": {"anions'_mean_travel_against_the_cations_A": 1.27, "effective_charge_of_an_anion_over_that_travel_e": -3.01, "images": {"charge_switched_uC_per_cm2": [0.0, 2.3, 9.2, 25.5, 50.0, 82.7, 120.6, 158.0, 190.2, 214.1, 230.6, 237.7, 240.0], "energy_meV_per_formula_unit": [0.0, 4.5, 28.2, 104.9, 249.1, 405.9, 472.7, 407.6, 253.1, 110.6, 29.7, 4.6, 0.2], "largest_force_left_eV_per_A": 0.08}}, "top": {"r²SCAN+rVV10": {"a_A": 3.328, "c_A": 5.139, "c_over_a": 1.544, "mean_u": 0.5004, "least_and_most_buckling_of_a_column_A": [-0.01, 0.0], "volume_per_cation_site_A3": 24.65, "by_element": {"Ga": {"coordination": 3.2, "bond_A": 1.88, "bader_charge_e": 1.67}, "In": {"coordination": 3.7, "bond_A": 2.091, "bader_charge_e": 1.63}, "N": {"coordination": 3.0, "bond_A": 1.921, "bader_charge_e": -1.66}}, "mean_stress_in_the_plane_GPa": -12.0}, "gap_eV": {"r²SCAN+rVV10": 1.5, "HSE06": 2.29}}}}, "lowest_free_path_found": {"search": "PET-MAD relaxed 10 paths, towards 1 reversed state. The one that was kept, by its r²SCAN+rVV10 top, began as the route by the layered hexagonal structure, taken by single columns. It has 20 high summits in PET-MAD, of which r²SCAN+rVV10 refined 1.", "barrier_meV_per_formula_unit": {"r²SCAN+rVV10": 104.6, "r²SCAN": 97.7, "PBEsol": 97.2, "LDA": 104.7, "HSE06": 95.0}, "r²SCAN+rVV10": {"barrier_eV_per_cell": 5.02, "barrier_over_the_lowest_uniform_one": 0.22, "columns_at_the_top": {"under a fifth of the way": 10, "on their way": 1, "over four fifths of the way": 13}}, "top": {"r²SCAN+rVV10": {"a_A": 3.328, "c_A": 5.429, "c_over_a": 1.631, "mean_u": 0.5152, "least_and_most_buckling_of_a_column_A": [-0.78, 0.74], "volume_per_cation_site_A3": 26.04, "by_element": {"Ga": {"coordination": 3.9, "bond_A": 1.96, "bader_charge_e": 1.66}, "In": {"coordination": 4.0, "bond_A": 2.137, "bader_charge_e": 1.57}, "N": {"coordination": 3.7, "bond_A": 2.002, "bader_charge_e": -1.63}}, "mean_stress_in_the_plane_GPa": 2.3}, "gap_eV": {"r²SCAN+rVV10": 1.14, "HSE06": 1.94}}}, "changes": {"from": "GaN with In on 33.3% of the cation sites, as a (0001) film at 0% biaxial strain", "the barrier to uniform reversal by the layered hexagonal structure, in meV per formula unit": {"r²SCAN+rVV10": -48.6, "r²SCAN": -43.5, "PBEsol": -45.3, "LDA": -49.0, "HSE06": -43.9, "methods_agree_on_the_sign": "yes"}, "the barrier on the lowest free path found, in meV per formula unit": {"r²SCAN+rVV10": -5.0, "r²SCAN": -5.2, "PBEsol": -5.3, "LDA": -5.4, "HSE06": -6.2, "methods_agree_on_the_sign": "yes"}, "the polarisation that reverses by the layered hexagonal structure, in μC/cm²": {"r²SCAN+rVV10": -4.0, "r²SCAN": -3.9, "PBEsol": -3.9, "LDA": -4.1, "methods_agree_on_the_sign": "yes"}}, "r²SCAN+rVV10_structure_at_the_top_by_the_layered_hexagonal_structure": {"cell_A": [[9.985, 0.0, 0.0], [0.0, 11.53, 0.0], [0.0, 0.0, 10.278]], "fractional_positions": {"Ga": "0.0012 0.0159 0.9806; 0.1623 0.2493 0.9655; 0.9998 0.1615 0.2439; 0.9924 0.0013 0.4598; 0.1614 0.2499 0.4744; 0.9929 0.1675 0.6952; 0.1550 0.4140 0.7128; 0.9985 0.6765 0.2114; 0.1618 0.9240 0.2266; 0.9900 0.4985 0.4708; 0.9932 0.6652 0.7212; 0.1588 0.9211 0.7175; 0.3339 0.1656 0.2226; 0.4994 0.4063 0.2259; 0.5086 0.2465 0.4787; 0.3331 0.4989 0.9684; 0.5028 0.7398 0.9557; 0.5024 0.9249 0.2213; 0.5112 0.7513 0.4803; 0.5081 0.9123 0.7164; 0.8363 0.2483 0.9819; 0.6668 0.1624 0.2264; 0.6737 0.9988 0.4787; 0.8288 0.2478 0.4595; 0.6776 0.1633 0.7238; 0.8350 0.4127 0.7123; 0.6643 0.4994 0.9753; 0.8327 0.9218 0.2182; 0.6708 0.4999 0.4671; 0.8307 0.7512 0.4797; 0.6776 0.6674 0.7172; 0.8407 0.9211 0.7188", "In": "0.1625 0.4107 0.2230; 0.9983 0.4918 0.9625; 0.1661 0.7577 0.9696; 0.1566 0.7519 0.4678; 0.3351 0.9962 0.9691; 0.5027 0.2550 0.9704; 0.3388 0.0011 0.4713; 0.3297 0.1656 0.7191; 0.5078 0.4187 0.7174; 0.3361 0.6684 0.2238; 0.3341 0.4927 0.4706; 0.3301 0.6696 0.7141; 0.6677 0.9994 0.9645; 0.8315 0.4142 0.2245; 0.8311 0.7546 0.9613; 0.6672 0.6705 0.2243", "N": "0.9917 0.0025 0.2291; 0.1664 0.2315 0.2387; 0.9950 0.1653 0.4744; 0.1462 0.4126 0.4528; 0.0030 0.0058 0.7118; 0.1497 0.2548 0.7021; 0.9992 0.1760 0.9653; 0.1807 0.4082 0.9841; 0.9973 0.5186 0.2067; 0.1565 0.7569 0.2242; 0.9830 0.6573 0.5018; 0.1553 0.9279 0.4334; 0.9959 0.4957 0.7279; 0.1509 0.7610 0.7134; 0.0011 0.6639 0.9319; 0.1527 0.9299 0.0112; 0.3391 0.0031 0.2253; 0.4978 0.2450 0.2139; 0.3362 0.1825 0.4866; 0.5175 0.4071 0.4897; 0.3309 0.9825 0.7155; 0.5181 0.2393 0.7345; 0.3215 0.1720 0.9555; 0.4991 0.4322 0.9531; 0.3455 0.4913 0.2361; 0.4996 0.7699 0.2143; 0.3463 0.6751 0.4732; 0.5173 0.9124 0.5013; 0.3160 0.4905 0.7035; 0.5172 0.7465 0.7220; 0.3395 0.6599 0.9650; 0.5019 0.8995 0.9369; 0.6673 0.9975 0.2222; 0.8361 0.2368 0.2405; 0.6652 0.1605 0.4478; 0.8319 0.4132 0.4618; 0.6736 0.0024 0.7213; 0.8310 0.2504 0.7014; 0.6789 0.1713 0.0026; 0.8162 0.4075 0.9753; 0.6504 0.4933 0.2373; 0.8449 0.7622 0.2208; 0.6702 0.6662 0.4573; 0.8347 0.9151 0.4858; 0.6869 0.5089 0.7054; 0.8319 0.7564 0.7211; 0.6604 0.6585 0.9843; 0.8522 0.9287 0.9519"}}, "run_times": ["one route's r²SCAN+rVV10 relaxations and elastic bands in our DFT code, with starts and steps from PET-MAD (96 atoms): 1,576 s on 8 vCPUs (Intel Xeon).", "a search for paths with PET-MAD, and its r²SCAN+rVV10 saddles in our DFT code, 2 runs (96 atoms): 2,170 to 4,161 s each on 16 vCPUs (AMD EPYC, Intel Xeon).", "r²SCAN+rVV10 single points in our DFT code, with a search for lower electronic states and Bader charges (96 atoms): 732 s on 8 vCPUs (Intel Xeon).", "the phases, bands and saddle relaxed again in r²SCAN, in our DFT code, with steps from PET-MAD (96 atoms): 590 s on 8 vCPUs (AMD EPYC).", "r²SCAN single points in our DFT code, with a search for lower electronic states (96 atoms): 96 s on 8 vCPUs (AMD EPYC).", "the phases, bands and saddle relaxed again in PBEsol, in our DFT code, with steps from PET-MAD (96 atoms): 444 s on 8 vCPUs (AMD EPYC).", "PBEsol single points in our DFT code, with a search for lower electronic states (96 atoms): 91 s on 8 vCPUs (AMD EPYC).", "the phases, bands and saddle relaxed again in LDA, in our DFT code, with steps from PET-MAD (96 atoms): 438 s on 8 vCPUs (AMD EPYC).", "LDA single points in our DFT code, with a search for lower electronic states (96 atoms): 80 s on 8 vCPUs (Intel Xeon).", "HSE06 single points in our DFT code, with a search for lower electronic states (96 atoms): 5,119 s on 16 vCPUs (Intel Xeon).", "r²SCAN+rVV10 single points in our DFT code, with a search for lower electronic states and Berry phases (96 atoms): 178 s on 8 vCPUs (Intel Xeon).", "r²SCAN single points in our DFT code, with a search for lower electronic states and Berry phases (96 atoms): 174 s on 8 vCPUs (Intel Xeon).", "PBEsol single points in our DFT code, with a search for lower electronic states and Berry phases (96 atoms): 228 s on 8 vCPUs (Intel Xeon).", "LDA single points in our DFT code, with a search for lower electronic states and Berry phases (96 atoms): 203 s on 8 vCPUs (AMD EPYC 9755)."]}